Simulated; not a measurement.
{"formula": "La5Co2Au2", "space_group": "P-1", "property": "orbital make-up of the electronic states", "method": {"name": "r²SCAN, with Löwdin's projections of the states", "program": "our DFT code", "known_error": "In our tests on 61 crystals, our DFT code and VASP agreed within 0.05 eV on a centre and 1 point on a share nine times in ten, but another choice of orbitals often changes a share by 10 to 60% of itself, and typically moves a centre by 0.1 eV, or by 0.3 for an early metal's d and 0.7 for a metal's p."}, "notes": ["Our DFT code projects the states on free atoms' orbitals, made orthogonal by Löwdin's method, and our own script averages over energy, so counts and shares are approximate.", "A shell's centre is the mean energy of the middle 80% of its filled states, over all its element's atoms, and its marks are the means around their 10% and 90% points. Its count includes its share of the bonds, so a formally empty shell has one too.", "Energies are from the Fermi level, and states are counted down to −12 eV, or −17 for La 5d. A shell may have gaps between its marks, so its centre is a mean and needn't be a level. Weight in a distant band can pull a mark far out, and the centre too.", "Densities of states are of both spins, and are converged to about 5%, except beside narrow peaks and in dips. Those at the Fermi level are averaged over about 0.1 eV, so beside a steep edge they take in its tail.", "The rest of the states lies in shells that aren't named, such as most elements' outer s, or in no orbital, as between the atoms. Most metals' empty p shells aren't projected on, so their neighbours' counts and shares take in part of that weight.", "The d shell of La is wide enough to take in part of the neighbours' states, so its weight in the filled states and at the Fermi level can be too high.", "The f shell of La is empty in the free atom, so its count is mixed in from other states, and its weight in the filled states and at the Fermi level depends much on the projection.", "These states are calculated without spin–orbit coupling, which would split Au 5d.", "The remaining notes are on the crystal's structure and ground state.", "r²SCAN puts the magnetic metals Cr, Fe and Co too low in energy beside many of their compounds, so one that has been made can seem unstable, most of all where that element is among its competing phases.", "r²SCAN can give a metal moments that are too large, or that the real one lacks, and can choose the wrong order."], "structure": {"cell": {"a": 7.635, "b": 7.696, "c": 8.712, "alpha": 90.15, "beta": 111.36, "gamma": 90.01}, "sites": [["La", "1a", 0, 0, 0], ["La", "1e", 0.5, 0.5, 0], ["La", "2i", 0.0563, 0.3237, 0.7116], ["La", "2i", 0.2291, 0.8226, 0.7598], ["La", "2i", 0.2717, 0.3212, 0.2394], ["La", "2i", 0.4409, 0.8231, 0.288], ["Co", "2i", 0.1042, 0.602, 0.9968], ["Co", "2i", 0.3968, 0.1007, 0.0074], ["Au", "2i", 0.17, 0.0277, 0.436], ["Au", "2i", 0.33, 0.5256, 0.5654]], "relaxed_in": "r²SCAN", "starting_structure": "a calculated one from the Alexandria database"}, "values": {"filled_shells": {"La 5d": {"electrons_per_atom": 2.3, "centre_eV": -1.77, "lower_mark_eV": -4.7, "upper_mark_eV": -0.3}, "La 4f": {"electrons_per_atom": 0.2, "centre_eV": -1.42, "lower_mark_eV": -4.5, "upper_mark_eV": -0.2}, "Co 3d": {"electrons_per_atom": 7.8, "centre_eV": -1.9, "lower_mark_eV": -3.1, "upper_mark_eV": -0.7}, "Au 5d": {"electrons_per_atom": 9.5, "centre_eV": -5.0, "lower_mark_eV": -5.4, "upper_mark_eV": -4.5}}, "states_at_the_fermi_level_per_eV_per_atom": 0.76, "mean_states_per_eV_per_atom_in_ranges_from_the_fermi_level": {"−1.5 to 0 eV": 1.0, "−0.3 to 0 eV": 0.8, "0 to 0.3 eV": 0.9, "0 to 1.5 eV": 1.34}, "shares_at_the_fermi_level_percent": {"La 5d": 57, "Co 3d": 14, "La 4f": 7, "Au 5d": 1, "the rest": 20}, "states_at_the_fermi_level_per_eV_per_atom_of_its_element": {"La 5d": 0.78, "La 4f": 0.091, "Co 3d": 0.48, "Au 5d": 0.048}}, "ground_state": {"method": "r²SCAN", "program": "our DFT code", "energy_above_hull_meV_per_atom": 93, "magnetic_order": "antiferromagnetic"}, "notes_on_the_results": {"notes": ["Within 1.5 eV of the Fermi level the density of states, per eV and atom and averaged over about 0.1 eV, is highest (1.74) at +1.00 eV. Within 1.5 eV of the Fermi level it is lowest (0.74) at −0.05 eV.", "The remaining notes are on the crystal's structure and ground state.", "The crystal's structure is within 0.1 Å of space group P2_1/c.", "The crystal's relaxation began in space group Cmce with 18 atoms in the primitive cell, and didn't keep that symmetry."]}, "run_times": {"this_property": ["Our DFT code, r²SCAN single point with density of states (36 atoms, 80 k-points, 392-point k-mesh for the density of states, spin-polarised): 30 min on 16 vCPUs (Intel Xeon)."]}}